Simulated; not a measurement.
{"formula": "CsAgYCl6", "space_group": "C2", "property": "effective masses", "method": {"name": "r²SCAN+rVV10 without spin–orbit coupling or phonons, as the bare bands' conductivity masses, averaged over each edge's carriers at 300 K", "program": "The DFT code and BoltzTraP2 26.3.1"}, "notes": ["A carrier's mass is the harmonic mean over directions.", "The distance to the next band is the least at one k-point, among the states within 0.1 eV of the edge.", "The moments are held in their order, which a real crystal may have lost at 300 K. Another order, even of nearly the same energy, can halve or double a heavy mass.", "Values are capped at 50 mₑ. A heavier mass is only rough, and the interpolation's noise can make it far too light.", "The remaining notes are on the crystal's structure and ground state.", "Without a U, the gap in r²SCAN+rVV10 of a compound with moments on an open d shell can be several times too narrow.", "r²SCAN+rVV10 can choose the wrong magnetic order, or give one to a crystal that really has none."], "caution": "Some of these results are doubtful; see the notes after them.", "structure": {"cell": {"a": 7.058, "b": 11.143, "c": 7.749, "beta": 94.61}, "sites": [["Cs", "2a", 0, 0, 0], ["Ag", "2b", 0, 0.3068, 0.5], ["Y", "2b", 0, 0.6554, 0.5], ["Cl", "4c", 0.1299, 0.467, 0.6931], ["Cl", "4c", 0.1813, 0.7877, 0.729], ["Cl", "4c", 0.1866, 0.1536, 0.672]], "relaxed_in": "r²SCAN+rVV10", "starting_structure": "a calculated one from the Alexandria database"}, "values": {"electron_mass_mₑ": 22, "electron_masses_by_direction_mₑ": {"along b": 9.4, "along a": 31, "normal to the ab plane": "over 50"}, "electron_density_of_states_mass_mₑ": 13, "effective_density_of_conduction_states_at_300_K_per_cm3": 1.1e+21, "distance_to_the_next_conduction_band_of_its_spin_eV": 4.14, "hole_mass_mₑ": 8.6, "hole_masses_by_direction_mₑ": {"along b": 3.2, "along a": 29, "normal to the ab plane": "over 50"}, "hole_density_of_states_mass_mₑ": 6.9, "effective_density_of_valence_states_at_300_K_per_cm3": 4.5e+20, "distance_to_the_next_valence_band_of_its_spin_eV": 0.25}, "ground_state": {"method": "r²SCAN+rVV10", "program": "dft", "energy_above_hull_meV_per_atom": 85, "magnetic_order": "antiferromagnetic", "kind_of_order_is_decided_in_this_method": false}, "notes_on_the_results": {"notes": ["Electrons: 9.36 mₑ along b, 31.4 along a and 2500 normal to the ab plane, with a harmonic mean of 21.6. Their density-of-states mass, with all bands and valleys, is 12.6 mₑ. At the edge's own wavevector, the next band of its spin lies 4.34 eV higher. Among the states within 0.1 eV of the edge, that vertical distance falls to about 4.14 eV.", "Holes: 3.20 mₑ along b, 28.6 along a and 4300 normal to the ab plane, with a harmonic mean of 8.63. Their density-of-states mass, with all bands and valleys, is 6.86 mₑ. At the edge's own wavevector, the next band of its spin lies 0.32 eV lower. Among the states within 0.1 eV of the edge, that vertical distance falls to about 0.25 eV.", "The gap of these bands, 0.66 eV, is well under HSE06's, 1.63, so their edges may be other states than the real ones, or have other shapes.", "The magnetic cell is twice as large as the crystal's primitive cell. That folds the bands, so the next band can be the same one, brought from another wavevector.", "The remaining notes are on the crystal's structure and ground state.", "The magnetic order is undecided, since the lowest states are too close to rank with confidence.", "The gap depends on the order: in r²SCAN+rVV10 and on the same k-points, another state, with a net moment of 1.0 μB per formula unit, has a gap that is 0.06 eV narrower."], "on_the_method": {"known_error": "We have no test on magnets or on bands as narrow as its electrons' and holes', whose masses depend strongly on the functional, and whose real carriers often hop as small polarons."}}, "run_times": {"this_property": ["r²SCAN+rVV10 single point with band energies, 5 runs (18 atoms, 72 k-points, spin-polarised): from 17 s (bands at 1 k-point) to 6.3 min (bands at 320 k-points) on 16 vCPUs (Intel Xeon), summing to 13 min.", "BoltzTraP2, band interpolation and Boltzmann transport (18 atoms, 8 bands, 173 irreducible k-points): 4 s on 4 vCPUs (AMD EPYC).", "Together these used 3.4 vCPU-hours."]}}